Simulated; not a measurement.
{"formula": "AgPdSbO4", "space_group": "Imma", "property": "refractive index and optical absorption", "method": {"name": "r²SCAN by independent particles, moved to HSE06's gap, without excitons, local fields, phonons or spin–orbit coupling", "program": "dft", "known_error": "In our tests on 54 crystals with direct gaps over 1.2 eV, it missed the refractive index measured below the gap by 3% on average, while Abbe numbers were about a quarter too high, and absorption near the edge was often only half the measured."}, "notes": ["The onsets share the error of HSE06's gap. We have no test on such crystals, and in our tests on nine compounds of Pd, Pt or Ir without moments, none an oxide, fluoride or chloride, HSE06 missed the measured gap by 0.3 eV on average, either way.", "The remaining notes are on the crystal's structure and ground state.", "r²SCAN puts Cu's and Ag's filled d levels too high, so such a compound's gap is typically 0.8 to 1.5 eV too narrow, and can close."], "caution": "Some of these results are doubtful; see the notes after them.", "values": {"refractive_index_at_long_wavelengths": 2.23, "electronic_permittivity": 4.96, "refractive_index_at_589_nm": 2.39, "refractive_index_at_589_nm_by_polarisation": {"along a": 2.42, "along b": 2.4, "along c": 2.36}, "birefringence_at_long_wavelengths": 0.089, "birefringence_at_589_nm": 0.065, "abbe_number": null, "onset_of_direct_absorption_at_1_per_μm_eV": 2.49, "onset_above_band_gap_eV": 0.88, "onset_of_direct_absorption_at_10_per_μm_eV": 2.83, "direct_absorption_at_589_nm_per_μm": 0.023, "efficiency_of_an_ideal_solar_cell_0.5_μm_thick_by_direct_absorption_percent": 9.1}, "structure": {"cell": {"a": 5.742, "b": 6.08, "c": 10.88}, "sites": [["Ag", "4e", 0, 0.25, 0.6733], ["Pd", "4c", 0.25, 0.25, 0.25], ["Sb", "4a", 0, 0, 0], ["O", "8h", 0, 0.037, 0.1857], ["O", "8i", 0.2264, 0.25, 0.9849]], "relaxed_in": "r²SCAN", "starting_structure": "a calculated one from the Alexandria database"}, "ground_state": {"method": "r²SCAN", "program": "dft", "energy_above_hull_meV_per_atom": 100, "magnetic_order": "none"}, "notes_on_the_results": {"notes": ["Every transition is moved up by 1.17 eV, which makes the least direct gap 1.60 eV, as in HSE06. That is also its band gap.", "The transition across r²SCAN's least direct gap, at Γ, is forbidden or nearly so: its Kane energy 2|p|²/m is under 0.01 eV. No transition at that point up to 3.0 eV higher has a mean Kane energy of 1 eV.", "Direct absorption that is under 1 per μm, but can still matter in a thick piece, begins at the least direct gap of 1.60 eV.", "Some polarisation reaches 1 per μm at 2.40 eV, and at 2.59 eV all of them do, a spread of 0.19 eV. By axis, it is first reached at 2.45 eV along a, 2.59 eV along b and 2.40 eV along c.", "Up to 9 eV, the mean ε₂, smoothed by 0.1 eV, has peaks of 2.6 at 2.9 eV, 3.4 at 4.2 eV, 3.7 at 5.5 eV and 5.4 at 6.2 eV.", "Light of 589 nm lies above the direct gap, so the index there is the real part of a complex one, which we haven't tested and which can change fast with the wavelength. The mean index rises by 0.2224 from 656 to 486 nm, for an Abbe number of 6.3, which doesn't count, since the crystal absorbs at or near those wavelengths.", "Sunlight (AM1.5G) offers 25.3 mA/cm² above the band gap of 1.60 eV, of which a film 500 nm thick on a mirror, with no reflection at its front, absorbs 7.8. With only the radiative loss of a perfect absorber with that gap, a film's efficiency would be 9.1%. That is as uncertain as the absorption near the edge.", "The shift exceeds the gap that it corrects, so the strength of the absorption near the edge is uncertain. If p, d or f levels of Sb form a band edge, spin–orbit coupling mixes them, which can brighten a weak or forbidden transition, though not one that parity forbids, and can shrink the spread between polarisations."]}, "run_times": {"this_property": ["HSE06 single point with band energies (14 atoms, 75 k-points, bands at 2 k-points): 25 s on 16 vCPUs (AMD EPYC).", "r²SCAN single point with independent-particle optics (14 atoms, 180 k-points, 90-point k-mesh for the optics, 128 bands, k·p interpolation between the k-points): 99 s on 4 vCPUs (AMD EPYC).", "r²SCAN single point with independent-particle optics (14 atoms, 180 k-points, 1 k-point for the optics, 27 empty bands): 28 s on 4 vCPUs (AMD EPYC).", "Together these used 15 vCPU-minutes."]}}